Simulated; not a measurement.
{"formula": "Rb2CdPu3O12", "space_group": "P-1", "property": "magnetic ground state among collinear orders", "method": {"name": "r²SCAN+U (U = 1 eV on Pu)", "program": "dft", "known_error": "Our tests don't give its error for the magnetic order of a compound of Np or Pu, and it can choose the wrong order, or give one to a crystal that really has none."}, "notes": ["The moments are spins alone, and a site's is that within a sphere whose radius is about 0.4 of its atom's shortest bond.", "A label such as Pu3 counts that element's sites, in the structure's order.", "The values with spin–orbit coupling rest on a further run, with no atom moved and the spins started along c. All the others leave it out. A small change in an actinide's spin doesn't show that the coupling matters little.", "The moments on plutonium are the spins alone, without the orbital moment, which opposes the spin and is usually as large or larger. The real moments on plutonium, and their order, may be quite different, or they may vanish.", "With spin–orbit coupling a gap in r²SCAN+U is usually too narrow, so it needn't be nearer the real one than the gap without.", "With a U, an order of the f orbitals can distort a crystal far more than it really does."], "caution": "Some of these results are doubtful; see the notes after them.", "structure": {"cell": {"a": 7.482, "b": 7.496, "c": 7.543, "alpha": 63.67, "beta": 64.49, "gamma": 64.13}, "sites": [["Rb", "2i", 0.4164, 0.359, 0.3568], ["Cd", "1a", 0, 0, 0], ["Pu", "1b", 0, 0, 0.5], ["Pu", "1c", 0, 0.5, 0], ["Pu", "1d", 0.5, 0, 0], ["O", "2i", 0.0749, 0.6473, 0.0828], ["O", "2i", 0.0801, 0.7103, 0.6619], ["O", "2i", 0.0836, 0.0696, 0.6536], ["O", "2i", 0.308, 0.3167, 0.9234], ["O", "2i", 0.3253, 0.94, 0.293], ["O", "2i", 0.3418, 0.9159, 0.9325]], "relaxed_in": "r²SCAN+U (U = 1 eV on Pu)", "starting_structure": "a calculated one from the Alexandria database"}, "values": {"magnetic_order": "ferrimagnetic", "kind_of_order_is_decided_in_this_method": false, "net_moment_μB_per_formula_unit": 2.0, "magnetisation_T": 0.071, "site_moments_μB": {"Pu3": 1.17, "Pu2": 1.76, "Pu1": -1.02, "O4": -0.1, "O2": 0.05, "O5": -0.05, "O3": 0.05, "O6": -0.06, "O1": -0.1}, "with_spin_orbit": {"sizes_of_spin_moments_μB": {"Pu": {"from": 0.95, "to": 1.61}}, "net_spin_moment_μB_per_formula_unit": 1.88}, "without_it_on_the_same_k_points": {"sizes_of_spin_moments_μB": {"Pu": {"from": 1.02, "to": 1.76}}, "net_spin_moment_μB_per_formula_unit": 2.0}, "list_of_orders": [{"order": "the ground state's order (spins opposed in all of the Pu1–Pu2 pairs at 3.97 Å, none of the Pu2–Pu3 pairs at 3.98 Å, all of the Pu1–Pu3 pairs at 4.01 Å and none of the Pu2–Pu3 pairs at 6.35 Å)", "energy_meV_per_magnetic_atom": -5.3}, {"order": "spins opposed in all of the Pu1–Pu2 pairs at 3.97 Å, none of the Pu2–Pu3 pairs at 3.98 Å, all of the Pu1–Pu3 pairs at 4.01 Å and all of the Pu2–Pu3 pairs at 6.35 Å", "energy_meV_per_magnetic_atom": -5.3}, {"order": "spins opposed in half of the Pu1–Pu2 pairs at 3.97 Å, none of the Pu2–Pu3 pairs at 3.98 Å, half of the Pu1–Pu3 pairs at 4.01 Å and all of the Pu2–Pu3 pairs at 6.35 Å", "energy_meV_per_magnetic_atom": -2.7}, {"order": "parallel spins", "energy_meV_per_magnetic_atom": 0}, {"order": "spins opposed in none of the Pu1–Pu2 pairs at 3.97 Å, all of the Pu2–Pu3 pairs at 3.98 Å, all of the Pu1–Pu3 pairs at 4.01 Å and all of the Pu2–Pu3 pairs at 6.35 Å", "energy_meV_per_magnetic_atom": 0.2}]}, "ground_state": {"method": "r²SCAN+U", "program": "dft", "energy_above_hull_meV_per_atom": 79}, "notes_on_the_results": {"notes": ["By their coarse meshes of k-points, the list's energies can be several meV off.", "The crystal's relaxation began in space group R-3m with 18 atoms in the primitive cell, and didn't keep that symmetry.", "The magnetic order is undecided, since the lowest states are too close to rank with confidence. One of them has opposed spins and no net moment, and the values are for another. Spins are opposed in all of the Pu1–Pu2 pairs at 3.97 Å and in none of the Pu2–Pu3 pairs at 3.98 Å. The pairs that O bridges at over 140° are Pu–O–Pu at 3.98 Å (141°), all parallel; and Pu–O–Pu at 4.01 Å (144°), all opposed.", "This is the lowest state found from 21 collinear starts. The list's distances and energies, per Pu, are from rougher runs with fewer k-points, on the structure relaxed from parallel spins. With the full k-points, and relaxed only where that promised a gain, this state lies 5.4 meV per Pu below parallel spins. Relaxing this order promised next to no gain, so its structure is the one to which the parallel start relaxed. The list leaves out further states, from −2.3 up.", "The electrons with a U may settle in several states, and this is the lowest that a search found in this cell. The orbitals with a U have less symmetry than the starting structure, and the atoms were free to follow. A run that starts from free atoms' orbitals, with high parallel spins, ends instead in a metal. That lies 3 meV per atom above the lowest state that a search of the orbitals finds, with both on a starting guess that a learned potential had relaxed and DFT hadn't."]}}